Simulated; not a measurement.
{"formula": "C16H12BrNO3", "space_group": "P-1", "property": "spin–orbit splittings at the band edges", "method": {"name": "r²SCAN with spin–orbit coupling", "program": "dft", "known_error": "In our tests on 11 semiconductors with no atom heavier than tellurium, r²SCAN's split-off energies were typically 5% under the measured ones (in Carrier and Wei, arXiv:cond-mat/0403409), while its gaps are usually too narrow, and its spin splittings have had only one test against measurement (Sakano et al., arXiv:1205.3005)."}, "notes": ["The bands, and so the gap, were made self-consistent with spin–orbit coupling, with no atom moved.", "The crystal has an inversion, which with time reversal keeps every level twofold, so no band's spins are split.", "Coordinates of k are in the reciprocal axes of the conventional cell.", "The remaining notes are on the crystal's structure and ground state.", "In a crystal of molecules, the gap in r²SCAN+rVV10 was typically 35 to 45% narrower than by G₀W₀ in our tests."], "structure": {"cell": {"a": 6.955, "b": 7.633, "c": 13.038, "alpha": 99.51, "beta": 101.24, "gamma": 96.59}, "sites": [["C", "2i", 0.0172, 0.1052, 0.3265], ["C", "2i", 0.0412, 0.77, 0.0203], ["C", "2i", 0.072, 0.9554, 0.3669], ["C", "2i", 0.0702, 0.6819, 0.924], ["C", "2i", 0.078, 0.1649, 0.6171], ["C", "2i", 0.0928, 0.4127, 0.1513], ["C", "2i", 0.1455, 0.2354, 0.9558], ["C", "2i", 0.179, 0.8653, 0.6937], ["C", "2i", 0.2376, 0.4012, 0.5672], ["C", "2i", 0.276, 0.1379, 0.6366], ["C", "2i", 0.2838, 0.4173, 0.1315], ["C", "2i", 0.3075, 0.329, 0.0327], ["C", "2i", 0.3272, 0.9862, 0.673], ["C", "2i", 0.3969, 0.285, 0.602], ["C", "2i", 0.4229, 0.6079, 0.317], ["C", "2i", 0.4602, 0.51, 0.2142], ["H", "2i", 0.069, 0.6376, 0.4578], ["H", "2i", 0.0671, 0.4828, 0.2256], ["H", "2i", 0.1317, 0.2012, 0.3122], ["H", "2i", 0.164, 0.1679, 0.8792], ["H", "2i", 0.2169, 0.6836, 0.9076], ["H", "2i", 0.2265, 0.9396, 0.3891], ["H", "2i", 0.2171, 0.7462, 0.7231], ["H", "2i", 0.3151, 0.6986, 0.3], ["H", "2i", 0.3529, 0.5083, 0.3556], ["H", "2i", 0.4548, 0.3339, 0.0165], ["H", "2i", 0.4785, 0.9584, 0.6824], ["H", "2i", 0.46, 0.6929, 0.5115], ["O", "2i", 0.2676, 0.5372, 0.5292], ["O", "2i", 0.3706, 0.4965, 0.7982], ["O", "2i", 0.4594, 0.2103, 0.5088], ["N", "2i", 0.0607, 0.3228, 0.5764], ["Br", "2i", 0.2689, 0.8975, 0.1211]], "relaxed_in": "r²SCAN+rVV10", "starting_structure": "a measured one from the Crystallography Open Database"}, "values": {"r²SCAN_gap_without_the_coupling_eV": 2.65, "r²SCAN_gap_with_the_coupling_eV": 2.65, "valence_top_at": "zone-boundary point k = (0, 0.5, 0)", "conduction_bottom_at": "near k = (0.25, −0.35, 0.29)", "valence_spin_splitting_meV": 0, "valence_spin_splitting_coefficient_α_eV_Å": 0, "conduction_spin_splitting_meV": 0, "conduction_spin_splitting_coefficient_α_eV_Å": 0}, "ground_state": {"method": "r²SCAN+rVV10", "program": "dft", "energy_above_hull_meV_per_atom": 248, "magnetic_order": "none"}, "notes_on_the_results": {"notes": ["Without the coupling, neither edge is a threefold level that lies clear of the other bands, so no split-off energy is given."]}, "run_times": {"this_property": ["r²SCAN single point, 2 runs (66 atoms): 15 s (18 k-points) and 49 s (72 k-points) on 16 vCPUs (Intel Xeon).", "r²SCAN single point with band energies, 3 runs (66 atoms, 18 k-points): from 29 s (bands at 52 k-points) to 51 s (bands at 96 k-points) on 16 vCPUs (Intel Xeon), summing to 1.9 min.", "r²SCAN+SOC single point with band energies (66 atoms, 18 k-points, with a search for the band edges over many further k-points): 95 s on 16 vCPUs (Intel Xeon).", "Together these used 72 vCPU-minutes."]}}